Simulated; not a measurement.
{"formula": "GaGeSe", "space_group": "R-3m", "property": "Seebeck coefficient against doping and temperature", "of": {"carriers": "electrons"}, "method": {"name": "Boltzmann equation at a constant relaxation time, on r²SCAN's bands with spin–orbit coupling and without rVV10", "program": "The DFT code and BoltzTraP2 26.3.1", "known_error": "In our tests on 18 doped crystals with gaps under 1 eV in r²SCAN, it missed 76 measured coefficients by 24 μV/K in the median, and nine in ten by under 100. Our checks add no k-points between the lines that a note describes, so a value can occasionally be off by several times what they show, above all where many bands cross near an edge, as in a supercell."}, "notes": ["Each mass is that of one parabolic band with as many electrons and the same conductivity or Seebeck coefficient. Those are of the electrons alone, and count the undoped crystal's own among them.", "The values without an axis are for grains of all orientations side by side.", "While one sign of carrier conducts, the coefficient depends on how the relaxation time changes with energy, and not on its length. The second set of values has scattering in proportion to the density of states, which in doped crystals missed measurements by more, nearly always falling short, and sometimes had the wrong sign.", "Doping only moves the Fermi level in the static crystal's bands, which is crude at 10²¹ per cm³. Phonon drag and polarons are left out, and whether the crystal can be so doped or so heated isn't calculated."], "caution": "Some of these results are doubtful; see the notes after them.", "structure": {"cell": {"a": 3.865, "c": 33.489}, "sites": [["Ga", "6c", 0, 0, 0.2519], ["Ge", "6c", 0, 0, 0.1796], ["Se", "6c", 0, 0, 0.382]], "relaxed_in": "r²SCAN+rVV10", "starting_structure": "a calculated one, made by putting other elements into a structure from the Materials Project or the Crystallography Open Database and relaxing it with the learned potential PET-OMat"}, "values": {"net_doping_per_cm3": [1e+18, 1e+19, 1e+20, 1e+21], "seebeck_coefficient_microvolt_per_K": {"300 K": [-211, -72, -67, null], "600 K": [-308, -143, -117, null], "900 K": [-351, -231, -164, null]}, "seebeck_coefficient_with_scattering_by_density_of_states_microvolt_per_K": {"300 K": [-160, -35, 65, null], "600 K": [-242, -77, 36, null], "900 K": [-291, -122, 7, null]}, "seebeck_coefficient_by_axis_microvolt_per_K": {"a": {"300 K": [-214, -75, -70, null], "600 K": [-313, -149, -124, null], "900 K": [-367, -242, -174, null]}, "c": {"300 K": [-207, -67, -59, null], "600 K": [-299, -132, -102, null], "900 K": [-325, -210, -142, null]}}, "conductivity_over_relaxation_time_1e18_per_ohm_m_s": {"300 K": [0.24, 2.1, 12, null], "600 K": [0.21, 1.9, 12, null], "900 K": [0.2, 1.6, 11, null]}, "conductivity_over_relaxation_time_by_axis_1e18_per_ohm_m_s": {"a": {"300 K": [0.22, 1.9, 13, null], "600 K": [0.2, 1.8, 12, null], "900 K": [0.19, 1.5, 11, null]}, "c": {"300 K": [0.3, 2.4, 11, null], "600 K": [0.25, 2.1, 11, null], "900 K": [0.23, 1.7, 9.9, null]}}, "undoped_seebeck_coefficient_microvolt_per_K": {"300 K": -453, "600 K": -262, "900 K": -189}, "undoped_seebeck_coefficient_with_scattering_by_density_of_states_microvolt_per_K": {"300 K": -1025, "600 K": -536, "900 K": -362}, "undoped_seebeck_coefficient_by_axis_microvolt_per_K": {"a": {"300 K": -740, "600 K": -331, "900 K": -224}, "c": {"300 K": null, "600 K": -170, "900 K": -134}}, "undoped_conductivity_over_relaxation_time_1e18_per_ohm_m_s": {"300 K": 4.2e-06, "600 K": 0.006, "900 K": 0.088}, "undoped_conductivity_over_relaxation_time_by_axis_1e18_per_ohm_m_s": {"a": {"300 K": 3.2e-06, "600 K": 0.0052, "900 K": 0.08}, "c": {"300 K": 6.3e-06, "600 K": 0.0078, "900 K": 0.1}}, "undoped_carriers_of_each_sign_per_cm3": {"300 K": 12000000000000.0, "600 K": 2.1e+16, "900 K": 3.7e+17}, "fermi_level_above_the_conduction_band_bottom_eV": {"300 K": [0.01, 0.14, 0.41, null], "600 K": [-0.05, 0.11, 0.37, null], "900 K": [-0.13, 0.06, 0.32, null]}, "conductivity_mass_in_electron_masses": {"300 K": [0.12, 0.14, 0.23, null], "600 K": [0.13, 0.15, 0.24, null], "900 K": [0.16, 0.18, 0.26, null]}, "seebeck_mass_in_electron_masses": {"300 K": [0.11, 0.12, 0.49, null], "600 K": [0.12, 0.13, 0.47, null], "900 K": [0.16, 0.19, 0.5, null]}, "highest_power_factor_over_relaxation_time_1e10_W_per_m_K2_s": {"300 K": 10, "600 K": 30, "900 K": 52}, "doping_at_that_power_factor_per_cm3": {"300 K": 3e+20, "600 K": 3e+20, "900 K": 4e+20}, "seebeck_coefficient_at_that_power_factor_microvolt_per_K": {"300 K": -63, "600 K": -99, "900 K": -123}, "with_a_coefficient_of_at_least_100_microvolt_per_K": {"highest_power_factor_over_relaxation_time_1e10_W_per_m_K2_s": {"300 K": 1.2, "600 K": 30}, "doping_at_that_power_factor_per_cm3": {"300 K": 3e+18, "600 K": 3e+20}, "seebeck_coefficient_at_that_power_factor_microvolt_per_K": {"300 K": -135, "600 K": -100}}, "gap_of_these_bands_eV": 0.64}, "ground_state": {"method": "r²SCAN+rVV10", "program": "dft", "energy_above_hull_meV_per_atom": 8, "magnetic_order": "none"}, "notes_on_the_results": {"notes": ["The undoped crystal's own electrons and holes change the coefficient by 10 μV/K or more up to 10¹⁸ per cm³ at 900 K, and the second set's often at heavier doping and lower temperature too. Those values hang on the gap, and on giving electrons and holes the same relaxation time. r²SCAN usually makes a gap too narrow. HSE06 gives these bands a gap of 0.98 eV.", "The bands have a gap of 0.64 eV, against a gap of 0.67 eV without spin–orbit coupling.", "Within 0.3 eV of their bottom, the conduction bands have minima at the zone-boundary point k = (0, 0, 1.5) (one valley). Here k is in the reciprocal axes of the conventional cell. Valleys with a barrier of under 15 meV between them count as one. Where two bands cross, the interpolation can make the crossing look like a valley.", "The sums count the calculated bands' states within 1.2 eV of the band edges, with BoltzTraP2's limit on the Fermi function's argument (fd._FD_XMAX) set to 60. For the second set, our script finds the mean squared velocity at each energy in bins of 0.005 meV, on up to eight randomly shifted k-meshes.", "BoltzTraP2 interpolated the bands from 369 k-points that symmetry leaves distinct, and misses further points near the edges by about 1 meV. The crystal's lattice planes lie up to 11.2 Å apart, so each k-point near a band edge was put on a line of 16 across the zone, at right angles to those planes. As a check, the sums were repeated with lines of half as many, and with a Fourier series that is smoother from one line to the next, each time with other random shifts. That changes the given tables of Seebeck coefficients and conductivities by 2% or less, with a coefficient's size taken as at least 86 μV/K and at most 500. Any that it changes by over 5%, or doesn't give, is null, as is an axis's coefficient wherever its conductivity is. So is any mass or power factor that rests on one, or itself changes by over 10%, or whose best doping isn't settled.", "The undoped values hang on the gap, and the coefficient above all on the assumption that electrons and holes have the same relaxation time. At 300 and 600 K they hold only for a perfect crystal, since a real one's defects can outnumber so few carriers.", "A Seebeck coefficient is also null where the Fermi level would lie over 0.5 eV beyond the gap, which wasn't calculated.", "The highest power factor is sought among the dopings of 10¹⁷ to 10²¹ per cm³ that give the coefficient the carriers' own sign, and leave the Fermi level within 0.5 eV of the gap. At 600 and 900 K it is still rising at one of those limits. At 300 and 600 K its coefficient is under 100 μV/K in size, so the carriers' own conduction of heat would leave a poor thermoelectric.", "The remaining notes are on the crystal's structure and ground state.", "At its size, the gap in r²SCAN+rVV10 is typically 20 to 40% too narrow, by our tests, and can be under half the real one."]}, "run_times": {"this_property": ["r²SCAN single point, 2 runs (6 atoms): 5 s (100 k-points) and 10 s (338 k-points) on 4 vCPUs (AMD EPYC).", "r²SCAN single point with band energies, 2 runs (6 atoms, 169 k-points): 7 s (bands at 3 k-points) and 10 s (bands at 88 k-points) on 4 vCPUs (AMD EPYC).", "r²SCAN+SOC single point with band energies, 3 runs (6 atoms, 128 k-points): from 8 s (bands at 42 k-points) to 9 s (bands at 51 k-points) on 16 vCPUs, summing to 25 s.", "r²SCAN+SOC single point with band energies (6 atoms, 128 k-points, bands at 3 k-points): 12 s on 4 vCPUs (AMD EPYC).", "r²SCAN+SOC single point with band energies, 2 runs (6 atoms, 128 k-points, bands at 141 k-points): 61 s to 4.7 min each on 4 vCPUs (Intel Xeon).", "BoltzTraP2, band interpolation and Boltzmann transport, 3 runs (6 atoms, 5 bands): from 22 s (209 irreducible k-points) to 28 s (369 irreducible k-points) on 4 vCPUs (AMD EPYC), summing to 72 s.", "BoltzTraP2, band interpolation and search for valleys (6 atoms, 5 bands, 93 irreducible k-points): 11 s on 4 vCPUs (AMD EPYC).", "Together these used 38 vCPU-minutes."]}}